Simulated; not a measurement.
{"formula": "KIO2F2", "space_group": "Pca2_1", "property": "dielectric response", "method": {"name": "r²SCAN perturbation theory, at 0 K", "program": "dft", "known_error": "In our tests against measurements, in r²SCAN, electronic permittivities of main-group and closed-shell compounds were typically 4% too high (65 crystals), and static ones under 20 were 4% off (85, mostly measured at room temperature)."}, "notes": ["The indices and the reflectance, at normal incidence, hold well below the gap and above the vibrations, and the polarisability is by Clausius and Mossotti's relation. A single permittivity is a mean over directions, and the single index and the reflectance follow from the mean electronic permittivity. The principal indices are listed lowest first, and the birefringence is their spread.", "Tensors have x along a and y in the plane of a and b, and a Born tensor is that of the atom at its site's listed position, with a row for each direction of the field. An element's sites are numbered in the structure's order.", "The listed frequencies are harmonic, at Γ and transverse, with each degenerate set given once. Stability away from Γ wasn't calculated.", "The static permittivity is for a cell that keeps its shape, so it leaves out any part from a piezoelectric strain.", "The values leave out spin–orbit coupling.", "The remaining notes are on the crystal's structure and ground state.", "The gap of a halide in r²SCAN is typically 25 to 35% too narrow, by our tests.", "With spin–orbit coupling a gap in r²SCAN is usually too narrow, so it needn't be nearer the real one than the gap without."], "structure": {"cell": {"a": 8.296, "b": 6.076, "c": 8.319}, "sites": [["K", "4a", 0.2108, 0.0374, 0], ["I", "4a", -0.003, 0.4319, 0.2838], ["O", "4a", 0.0433, 0.6527, 0.9853], ["O", "4a", 0.2002, 0.3386, 0.2606], ["F", "4a", 0.0692, 0.7278, 0.3635], ["F", "4a", 0.0794, 0.8706, 0.7069]], "relaxed_in": "r²SCAN", "starting_structure": "a calculated one from the Materials Project"}, "values": {"static_permittivity": 6.2, "electronic_permittivity": 2.58, "ionic_permittivity": 3.62, "refractive_index": 1.61, "principal_refractive_indices": [1.567, 1.624, 1.628], "birefringence": 0.061, "reflectance_below_the_gap": 0.054, "electronic_polarisability_Å3_per_formula_unit": 8.64, "static_permittivity_tensor": [[6.61, 0, 0], [0, 6.48, 0], [0, 0, 5.52]], "electronic_permittivity_tensor": [[2.65, 0, 0], [0, 2.46, 0], [0, 0, 2.64]], "born_charges_e": [{"site": "K", "mean": 1.24, "tensor": [[1.15, 0.03, -0.05], [-0.1, 1.42, 0.02], [0.03, 0.06, 1.16]]}, {"site": "I", "mean": 3.7, "tensor": [[3.7, 0.04, -0.06], [0.31, 3.8, 0.43], [-0.35, 0.26, 3.62]]}, {"site": "O1", "mean": -1.34, "tensor": [[-0.88, -0.17, -0.43], [-0.01, -0.88, 0], [-0.04, -0.19, -2.27]]}, {"site": "O2", "mean": -1.38, "tensor": [[-2.36, 0.28, -0.11], [0.08, -0.9, -0.01], [0.49, -0.14, -0.88]]}, {"site": "F1", "mean": -1.06, "tensor": [[-0.75, -0.26, -0.13], [-0.39, -1.7, -0.49], [-0.1, -0.32, -0.73]]}, {"site": "F2", "mean": -1.17, "tensor": [[-0.86, -0.58, 0.19], [-0.37, -1.74, 0.34], [0.19, 0.57, -0.9]]}], "infrared_active_frequencies_cm-1": [42, 49, 51, 55, 65, 75, 85, 87, 88, 89, 96, 98, 101, 105, 119, 128, 128, 129, 136, 139, 147, 153, 154, 159, 187, 191, 195, 200, 215, 228, 311, 312, 313, 338, 348, 353, 354, 354, 356, 394, 419, 419, 450, 457, 459, 785, 792, 808, 831, 846, 852], "permittivity_that_each_adds": [0.05, 0.03, 0.01, 0.0, 0.18, 0.01, 0.08, 0.52, 0.11, 0.02, 0.05, 0.01, 0.0, 0.12, 0.04, 0.05, 0.23, 0.35, 0.01, 0.09, 0.03, 0.3, 0.0, 0.0, 0.06, 0.11, 0.16, 0.0, 0.06, 0.0, 0.0, 0.0, 0.01, 0.1, 0.04, 0.08, 0.01, 0.0, 0.01, 0.07, 0.14, 0.06, 0.01, 0.0, 0.19, 0.05, 0.1, 0.04, 0.0, 0.0, 0.0], "other_optical_frequencies_cm-1": [33, 56, 61, 81, 97, 123, 128, 141, 152, 192, 208, 316, 352, 354, 403, 449, 802, 840], "highest_polar_longitudinal_frequency_cm-1": 858}, "measured": ["Measured: refractive index 1.597 (at 1064 nm, greatest principal value).", "Measured: refractive index 1.554 (at 1064 nm, least principal value)."], "ground_state": {"method": "r²SCAN", "program": "dft", "energy_above_hull_meV_per_atom": 0, "magnetic_order": "none"}, "notes_on_the_results": {"notes": ["Of the 3.62 that the ions add to the mean permittivity, 0.52 comes from the vibration at 87 cm⁻¹ (kinetic energy 40% K, 24% I, 23% F and 13% O), 0.35 from that at 129 cm⁻¹ (41% K, 34% O, 15% F and 10% I) and 0.30 from that at 153 cm⁻¹ (48% K, 26% O and 24% F). The lowest vibration that adds 0.1 or more is at 65 cm⁻¹ (54% F, 24% I, 11% K and 11% O), and adds 0.18. The polar vibrations' mean frequency, weighted by what each adds and taken over inverse squares, is 123 cm⁻¹. That leaves out those under 65 cm⁻¹, which together add only 0.09.", "The lowest optical vibration's kinetic energy is 38% I, 31% O, 16% F and 15% K, and the highest one's 88% O and 11% I."]}, "run_times": {"this_property": ["r²SCAN DFPT Γ-point phonons, permittivity and Born charges with their ground state (24 atoms, 24 k-points, further k-points of its own for the field's response): 66 s on 16 vCPUs (AMD EPYC)."]}}